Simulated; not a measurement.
{"formula": "NdB3O6", "space_group": "C2/c", "property": "point defect", "of": {"defect": "Ge on B's site", "site": ["B", "8f", 0.2254, 0.433, 0.0839]}, "method": {"name": "HSE06 supercell at one k-point, with the atoms held where r²SCAN left them after a search in PBEsol, and corrected for its size", "program": "VASP 6.6.1, with our DFT code for the band gap and the permittivities, and pydefect 0.10.1 for the correction"}, "notes": ["Only the nearest neighbours are listed, so longer bonds may be left out.", "The remaining notes are on the crystal's structure and ground state.", "A real form can lie above another if it is made at high pressure or temperature. DFT can also misrank two forms, as r²SCAN puts rutile above anatase, and hcp Co above bcc.", "Nd is calculated as trivalent, with its 4f electrons held in the core, so their moment and levels are left out. Its PAW file is pslibrary's, regenerated with an added f projector that was set by agreement with VASP.", "The gap in r²SCAN is usually too narrow, but the 4f levels that are left out, above all Pr's and Tb's, can really lie inside a wide gap, and make the real one narrower still."], "caution": "Some of these results are doubtful; see the notes after them.", "structure": {"cell": {"a": 9.8, "b": 8.102, "c": 6.37, "beta": 126.56}, "sites": [["Nd", "4e", 0, 0.1984, 0.25], ["B", "4e", 0, 0.7791, 0.25], ["B", "8f", 0.2254, 0.433, 0.0839], ["O", "8f", 0.1022, 0.3123, 0.9926], ["O", "8f", 0.1056, 0.1118, 0.712], ["O", "8f", 0.2006, 0.4121, 0.5009]], "relaxed_in": "r²SCAN", "starting_structure": "a measured one from the Crystallography Open Database"}, "values": {"host_band_gap_eV": 7.38, "stable_charges": null, "transition_levels": [{"charges": "+1/-1", "above_valence_band_eV": 3.55, "below_conduction_band_eV": 3.83}, {"charges": "-1/-3", "above_valence_band_eV": null, "below_conduction_band_eV": null}]}, "ground_state": {"method": "r²SCAN", "program": "our DFT code", "energy_above_hull_meV_per_atom": 11, "magnetic_order_without_4f_moments": "none"}, "notes_on_the_results": {"notes": ["Charges from +1 to −3 were calculated, in a supercell of 80 atoms whose images lie 9.8 Å apart. There, at one mean-value k-point, away from Γ, VASP relaxed 20 defect structures with PBEsol, and then, with r²SCAN, the best at each charge that the defect held. A relaxation stops, often at its first step in the second functional, once it is predicted to gain under 4 meV more in the first or 8 meV in the second, and that gain is counted. One that runs out of steps may have up to 50 meV left. The size correction (after Kumagai and Oba) uses a static permittivity of 7.7 to 8.6 by axis. Of two sites it is on the one that is lowest at a charge of +1, by 0.69 eV in PBEsol. Its other charges were started only there, and on another site its levels may differ.", "VASP then ran HSE06 on five of the defect's structures and on the perfect cell, with the atoms held. Those are the states that were stable in r²SCAN or might become so, and the hybrid hasn't tested any other charge. The valence-band top is the perfect cell's highest level, moved by r²SCAN's step from its k-point to the true top, and the gap of 7.4 eV is HSE06's by our DFT code. The 4f electrons of Nd are held in the core, so any band edge, level or trapping that they would bring is left out.", "The study in r²SCAN has these doubts. At a charge of −3, but for the move of the conduction-band bottom to HSE06's, electrons are bound hardly more deeply than in the perfect crystal, if at all, and may lie on the host. So that charge isn't counted. Whether a charge more negative than −1 is stable isn't known, since that turns on an energy that this method can't give. The hybrid ran only on its structures, so a level beside a charge of −3 isn't settled here either.", "As the Fermi level rises through the gap, the defect's charge seems to go from +1 to −1, then −3. (+1/−1) lies 3.55 eV above the valence-band top and 3.83 eV below the conduction-band bottom. It takes more than one electron at once (negative U), and there the charge 0 lies 0.68 eV higher. (−1/−3) isn't settled, and came out 6.54 eV above the valence-band top and 0.85 eV below the conduction-band bottom. It takes more than one electron at once, but there the charge −2 lies 0.09 eV higher, so near that a negative U isn't shown.", "Counting from the valence-band top, the study from r²SCAN's energies, in the same gap, has (+1/−1) at 3.46 eV; (−1/−3) at 6.55 eV. Not all of that study's levels are settled.", "At a charge of +1, it has 4 O at 1.69 to 1.82 Å, where B had 3 O at 1.33 to 1.41 Å, and lies 0.6 Å off the site. At a charge of −1, it has 3 O at 1.83 to 1.88 Å, where B had 3 O at 1.33 to 1.41 Å, and lies 0.7 Å off the site, and one O atom has moved 0.9 Å off its site. At a charge of −3, it has 2 O at 1.88 to 1.97 Å, where B had 3 O at 1.33 to 1.41 Å (of which 1 O is now 2.54 Å away), and lies 1.1 Å off the site, and one O atom has moved 0.9 Å off its site.", "HSE06 often makes so wide a gap too narrow, by a few tenths of an eV or, in the widest, by over 2 eV, so levels may lie further from one edge or both than is given, and one just inside the true gap may be missed.", "The remaining notes are on the crystal's structure and ground state.", "The crystal lies 11 meV per atom above another structure of this formula, one from the Materials Project in space group Pnma."], "on_the_method": {"known_error": "Twenty donors' levels were 0.13 eV from measured ones on average, but the eight deeper than 0.1 eV were 0.3 off and the worst 1.2."}}, "run_times": {"this_property": ["Our DFT code, r²SCAN single point (20 atoms, 48 k-points): 6 s on 4 vCPUs (AMD EPYC).", "Our DFT code, HSE06 single point with band energies (20 atoms, 3×3×3 k-mesh, bands at 5 k-points): 58 s on 16 vCPUs (AMD EPYC).", "Our DFT code, r²SCAN single point with band energies (20 atoms, 100 k-points, bands at 4 k-points): 16 s on 4 vCPUs (AMD EPYC).", "Our DFT code, r²SCAN DFPT Γ-point phonons, permittivity and Born charges with their ground state (20 atoms, 48 k-points): 4.6 min on 16 vCPUs (AMD EPYC).", "pydefect, finite-size charge corrections, 25 runs: 1 to 3 s each on 4 vCPUs, summing to 48 s.", "Its runs, timed or not, include those on the perfect crystal, and the semilocal search for the defect's structures."]}}